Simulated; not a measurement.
{"formula": "VMo2S4", "space_group": "C2/m", "property": "electronic permittivity and Born charges", "method": {"name": "HSE06 perturbation theory, with the ions held, on the structure from r²SCAN, in its magnetic order and averaged over that order's domains", "program": "dft", "known_error": "In our tests of HSE06 on 15 magnetic insulators, beside four in which it gave no value or didn't finish, the electronic permittivity was typically 6% from the measured one, and no crystal's mean error was much over 10%, except in two compounds of Eu, whose values were 20 and 51% too high, but no tested crystal had a moment on a 4d or 5d metal."}, "notes": ["The structure's stability wasn't tested in HSE06.", "The remaining notes are on the crystal's structure and ground state.", "r²SCAN can choose the wrong magnetic order, or give one to a crystal that really has none."], "caution": "Some of these results are doubtful; see the notes after them.", "values": {"electronic_permittivity": null, "refractive_index": null, "principal_refractive_indices": null, "birefringence": null, "reflectance_below_the_gap": null, "electronic_polarisability_Å3_per_formula_unit": null, "electronic_permittivity_tensor": null, "born_charges_e": null}, "structure": {"cell": {"a": 13.027, "b": 3.256, "c": 5.961, "beta": 113.74}, "sites": [["V", "2a", 0, 0, 0], ["Mo", "4i", 0.2571, 0, 0.3153], ["S", "4i", 0.1087, 0, 0.4484], ["S", "4i", 0.3616, 0, 0.0229]], "relaxed_in": "r²SCAN", "starting_structure": "a measured one from the Crystallography Open Database"}, "ground_state": {"method": "r²SCAN", "program": "dft", "energy_above_hull_meV_per_atom": 21, "magnetic_order": "antiferromagnetic"}, "notes_on_the_results": {"notes": ["The numbers that follow are only as calculated, and are too unsure to count as results. The response to a field didn't converge with the k-points of our usual mesh, and a run on a finer one gave no result. The DFT code puts the error of ε∞ at 1.5.", "Electronic permittivity ε∞, with the ions held: 19.74 along b, and from 10.56 to 12.43 in the plane of a and c, with a mean of 14.24. Well below the gap and above the vibrations, the mean gives a refractive index of 3.774, and the birefringence is 1.193.", "Born charges in e, as means over directions: V +1.09 (principal values +0.32, +0.87 and +2.09), Mo +0.98 (principal values +0.68, +0.93 and +1.34), S1 −0.30 (principal values −0.73, −0.32 and +0.13), S2 −1.22.", "Where the gap without exact exchange is narrow or closed, as it is here, HSE06's electronic permittivity can be far off.", "The remaining notes are on the crystal's structure and ground state.", "In its magnetic order, a distortion strains the crystal by up to 0.2%, which is averaged out in the structure that is given.", "Calculated moments can open a gap as narrow as this crystal's in one that is really a metal, as r²SCAN's do in TaSe₂, though a real gap may also be wider."]}, "run_times": {"this_property": ["HSE06 single point (14 atoms, 36 k-points, spin-polarised): 32 s on 16 vCPUs (AMD EPYC).", "HSE06 DFPT permittivity and Born charges with their ground state (14 atoms, 36 k-points, 144-point k-mesh for the field's response in a reduced basis, 2×2×2 k-mesh for the exact exchange in that response, spin-polarised): 86 min on 32 vCPUs (Intel Xeon).", "HSE06 DFPT permittivity and Born charges with their ground state, unfinished (14 atoms, 160 k-points, spin-polarised): 15 h on 32 vCPUs (AMD EPYC).", "Together these used 526 vCPU-hours."]}}